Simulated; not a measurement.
{"subject": "A step of wet etching: the Si–O bond of SiF₃–OSn(OH)₃, attacked in water by H₃PO₄, with 3 further water molecules", "context": "The cluster is a free molecule that stands for one site of a silicate of Sn, with no lattice to hold it. A metal starts with at most four neighbours here, fewer than it has in many solids, and so may react far more easily than its film. Its levels include its uptake of water, which is taken to be fast, so they aren't like for like with a nonmetal's. It can take up only the case's own few waters, which it shares with any second metal, so it may still have too few. The etchant is met in hot phosphoric acid. Clusters and etchants are crossed systematically, so this needn't be a workable etch, and one step's rate isn't a film's etch rate.", "cluster_smiles": "[OH][Sn]([OH])([OH])[O:2][Si:1](F)(F)F", "etchant_smiles": "[OH:3]P(O)(O)=O", "numbered_atoms": "1 is the centre, 2 leaves it, and 3 or an atom like it attacks. Protons on N, O, S and halogens are free to move, so the names are of the starting forms.", "total_charge": 0, "method": {"search": "A learned potential (OrbMol-v2), with a correction for the solvent that we fitted to DFT, searched at random for the complexes, intermediates and saddles, with protons passing directly or by way of the other molecules. It kept only paths on which the named etchant breaks the named bond, though a water may bind the centre too, and which leave the cluster's other bonds whole. So an attack by another of the molecules, on another bond or on a capping group may be faster. It also left out structures with a further bridge to a metal, which can be much lower. Most of that search ran on a quicker network that we taught to copy the potential, which then refined the lowest. A second search tried more of the waters on each metal, and other ways of sharing them and their protons, at the minima and saddles of the likelier paths, and a third did so again at those that then seemed to decide the barrier. DFT converged those that seemed clearly lower, and ωB97M-V chose among them. B3LYP-D4 binds each of a metal's ligands about 10 kJ/mol more weakly than ωB97M-V. That, and its liking for H₃O⁺, were then allowed for in choosing those forms, the paths and the side wells. All structures are closed shells, so no path by way of radicals, or of the solid's own electrons and holes, was searched.", "structures_and_vibrations": "B3LYP-D4 in PySCF, in a C-PCM continuum of water with SMD's radii (but at least 2 Å for metals), then converged the lowest candidates, followed each saddle downhill to both its ends by relaxations in short steps, and gave the vibrations, by differences of its forces. Its basis is def2-SVP on H to F, and def2-TZVP on heavier atoms without the main groups' f functions, with diffuse functions on N, chalcogens and halogens. Every structure, vibration and energy here is from DFT or beyond. ", "energies": "Final energies are single points by PySCF, in the def2-TZVPD basis with density fitting, in SMD's continuum of water at 25 °C, with SMD18's radii for Br and I and at least 2 Å for each metal. Elements past Kr have def2's scalar-relativistic core potentials, and there is no other relativity, no spin–orbit coupling and no counterpoise correction. The second continuum is C-PCM, with 1.2 times the van der Waals radii (1.32 Å for H, and at least 2.4 Å for metals) and no surface tensions. The values in a vacuum are on the same structures. There most ions with two or more negative charges don't bind their last electrons, which only the basis holds in. CCSD(T) is a composite estimate of its basis limit in a vacuum, with ωB97M-V's solvation energy added: Hartree–Fock in quadruple zeta, MP2's correlation extrapolated from triple and quadruple zeta (both by PySCF), and Psi4's DLPNO-CCSD(T) less its local MP2 in triple zeta, with its normal cut-offs, but for a tight one on pairs and looser ones on triples. The bases are jun-cc-pV(n+d)Z for H, B to F and Al to Cl, cc-pwCVnZ for the d block, and aug-cc-pwCVnZ less its highest diffuse shell for the heavier p block, with core potentials from Cu on. The d block's outer cores and the heavier p block's d shells are correlated, and other cores are frozen. On 14 small reactions of ours, the local approximation was 0.014 eV (0.6% of their mean size) from canonical CCSD(T) on average, and at most 0.04 eV (3%), and bound every complex a little too weakly.", "charges_and_bond_orders": "Charges, Wiberg's bond orders (both in intrinsic atomic orbitals) and frontier levels are ωB97M-V's in SMD. Atoms are numbered by their lines in that point's own structure, and angles are in degrees.", "free_energies": "A free energy adds to each method's energy the zero-point and thermal terms of a rigid rotor and harmonic oscillator, with Grimme's free-rotor entropy for soft modes, at 1 mol/L. Each state is the lowest arrangement that was found for it, with no symmetry number or entropy of conformers, so values are for one bond. Changes of conformer and of hydrogen bonds, the moves of protons away from an intermediate's centre or within the reactants' and products' complexes, and a metal's uptake of water are all taken to be fast.", "barriers_and_rates": "The barrier is the largest rise in free energy along the path, from the separate reactants, their complex, or any intermediate that is reached before that rise's top. B3LYP-D4, with estimated thermal terms, judges which minima off the path are so reached. But where such a minimum seemed deep enough to raise the barrier, and its way in lay within about 30 kJ/mol of that top, ωB97M-V at 25 °C settles it for all methods. Every method's barrier is along the path that is lowest by ωB97M-V, which needn't be its own lowest. Rates are Eyring's, with no tunnelling or recrossing. The continuum is that of pure water at 25 °C at every temperature, which is a rough stand-in for a hot or concentrated bath, and its own entropy is counted in the energy. Bringing molecules together costs a gas's entropy here, so a barrier from the separate reactants probably grows too fast with temperature, by roughly 15 kJ/mol in 100 K, and these rates give no reliable activation energy."}, "known_errors": "These calculations missed their check against measurements, in every method. On 31 measured rates of molecules in water, ωB97M-V's barriers are 13 kJ/mol (17%) off on average, which is over a hundredfold in rate. It orders 49 of 53 clearly different pairs of molecules' rates rightly, but its differences are about as far off as the measured ones are large. Against 19 etch rates of Si, Ge and their compounds, each taken as one site's barrier, it's 27 kJ/mol (30%) off, and orders only 16 of 21 clear pairs rightly, so it doesn't predict selectivities. Its 22 activation energies are 30 kJ/mol (51%) too low on average. No molecule tested an oxidation, fluoride's attack on Si, or any bond of Si or Ge but Si–O, and nothing tested HfO₂, ZrO₂, a low-k film or any III–V compound but AlN. For Si–O bonds, ωB97M-V's barriers are 13 kJ/mol (19%) too high on average for four methylsiloxanes with H₃O⁺ and OH⁻, but 30 (30%) too low against six etch rates of silica. In our own tests, three new searches in place of the one, with an earlier and less thorough way of following them up, moved 102 barriers by 4 kJ/mol (6%) on average, 13 of them by over 10, and by at most 26. Converging and vibrating the structures again in a triple-zeta basis on every atom moved 21 smaller cases' barriers by 1.2 kJ/mol (1.4%) on average, and by at most 4. The forces leave out the grid's response. Adding it, on a finer grid, moved 34 structures' free energies by 0.3 kJ/mol on average (0.4% of a typical barrier), and by at most 3.", "separate_reactants": {"about": "The zero of every level is the cluster alone at 1 mol/L, and the etchant together with its waters at 1 mol/L, each in the continuum. Its metal has taken up no more water there, so the other levels include any that it then binds.", "cluster": {"centre": "Si6", "centre's_charge": 2.13, "centre's_neighbours": [{"atoms": "Si6–O5", "group": "O(Sn), which leaves", "length_ang": 1.573, "bond_order": 0.87, "charge": -1.03, "hydrogen_bonds_accepted": 0}, {"atoms": "Si6–F7", "group": "F", "length_ang": 1.59, "bond_order": 0.65, "charge": -0.57, "hydrogen_bonds_accepted": 0, "angle_from_the_leaving_atom": 112}, {"atoms": "Si6–F8", "group": "F", "length_ang": 1.59, "bond_order": 0.65, "charge": -0.57, "hydrogen_bonds_accepted": 0, "angle_from_the_leaving_atom": 113}, {"atoms": "Si6–F9", "group": "F", "length_ang": 1.591, "bond_order": 0.65, "charge": -0.57, "hydrogen_bonds_accepted": 0, "angle_from_the_leaving_atom": 113}], "highest_filled_eV": -11.741, "lowest_empty_eV": -0.347, "imaginary_modes_counted_as_real_per_cm": ["26i"]}, "etchant_with_its_waters": {"molecules": "H₃PO₄ + 3 H₂O", "highest_filled_eV": -11.023, "imaginary_modes_counted_as_real_per_cm": ["14i"]}}, "mechanism": "associative: the centre takes a new group, and the bond breaks afterwards", "lowest_path_found": [{"point": "the reactants' complex", "molecules": "SiSnH₇O₆F₃ + H₃PO₄ + H₂O", "free_energy_at_25_C_kJ_per_mol": {"ωB97M-V": -51.3, "PBE0-D3(BJ)": -45.9, "r²SCAN-D4": -61.7, "LC-ωPBE-D3(BJ)": -49.7, "ωB97M-V in C-PCM": -50.6}, "energy_without_thermal_terms_by_ωB97M-V_kJ_per_mol": -136.6, "centre": "Si6", "centre's_charge": 2.1, "centre's_neighbours": [{"atoms": "Si6–O5", "group": "O(Sn), which leaves", "length_ang": 1.57, "bond_order": 0.9, "charge": -1.04, "hydrogen_bonds_accepted": 0}, {"atoms": "Si6–F7", "group": "F", "length_ang": 1.595, "bond_order": 0.64, "charge": -0.58, "hydrogen_bonds_accepted": 0, "angle_from_the_leaving_atom": 115}, {"atoms": "Si6–F8", "group": "F", "length_ang": 1.594, "bond_order": 0.65, "charge": -0.57, "hydrogen_bonds_accepted": 0, "angle_from_the_leaving_atom": 111}, {"atoms": "Si6–F9", "group": "F", "length_ang": 1.594, "bond_order": 0.64, "charge": -0.57, "hydrogen_bonds_accepted": 0, "angle_from_the_leaving_atom": 115}]}, {"point": "saddle 1", "what": "Between the two ends of its descents, Si6–O13 forms.", "unstable_mode_per_cm": "65i", "that_mode_mostly_changes": ["Si6–O13"], "free_energy_at_25_C_kJ_per_mol": {"ωB97M-V": -19.9, "PBE0-D3(BJ)": -6.7, "r²SCAN-D4": -26.9, "LC-ωPBE-D3(BJ)": -14.0, "ωB97M-V in C-PCM": -15.5}, "energy_without_thermal_terms_by_ωB97M-V_kJ_per_mol": -105.4, "centre": "Si6", "centre's_charge": 2.05, "centre's_neighbours": [{"atoms": "Si6–O5", "group": "O(Sn), which leaves", "length_ang": 1.572, "bond_order": 0.87, "charge": -1.03, "hydrogen_bonds_accepted": 0}, {"atoms": "Si6–F7", "group": "F", "length_ang": 1.597, "bond_order": 0.64, "charge": -0.58, "hydrogen_bonds_accepted": 0, "angle_from_the_leaving_atom": 118}, {"atoms": "Si6–F8", "group": "F", "length_ang": 1.598, "bond_order": 0.64, "charge": -0.58, "hydrogen_bonds_accepted": 0, "angle_from_the_leaving_atom": 120}, {"atoms": "Si6–F9", "group": "F", "length_ang": 1.637, "bond_order": 0.58, "charge": -0.59, "hydrogen_bonds_accepted": 1, "angle_from_the_leaving_atom": 105}, {"atoms": "Si6–O13", "group": "O(P)", "length_ang": 2.454, "bond_order": 0.17, "charge": -1.05, "hydrogen_bonds_accepted": 0, "angle_from_the_leaving_atom": 84}]}, {"point": "intermediate 1", "what": "an adduct", "molecules": "SiSnH₁₀PO₁₀F₃ + H₂O", "free_energy_at_25_C_kJ_per_mol": {"ωB97M-V": -49.8, "PBE0-D3(BJ)": -35.5, "r²SCAN-D4": -56.0, "LC-ωPBE-D3(BJ)": -48.2, "ωB97M-V in C-PCM": -52.6}, "energy_without_thermal_terms_by_ωB97M-V_kJ_per_mol": -139.8, "centre": "Si6", "centre's_charge": 1.99, "centre's_neighbours": [{"atoms": "Si6–O5", "group": "O(Sn), which leaves", "length_ang": 1.612, "bond_order": 0.78, "charge": -1.05, "hydrogen_bonds_accepted": 0}, {"atoms": "Si6–F7", "group": "F", "length_ang": 1.623, "bond_order": 0.6, "charge": -0.59, "hydrogen_bonds_accepted": 0, "angle_from_the_leaving_atom": 121}, {"atoms": "Si6–F8", "group": "F", "length_ang": 1.628, "bond_order": 0.6, "charge": -0.6, "hydrogen_bonds_accepted": 0, "angle_from_the_leaving_atom": 123}, {"atoms": "Si6–F9", "group": "F", "length_ang": 1.761, "bond_order": 0.46, "charge": -0.6, "hydrogen_bonds_accepted": 2, "angle_from_the_leaving_atom": 92}, {"atoms": "Si6–O13", "group": "O(P)", "length_ang": 1.799, "bond_order": 0.5, "charge": -0.98, "hydrogen_bonds_accepted": 0, "angle_from_the_leaving_atom": 92}]}, {"point": "saddle 2", "what": "Between the two ends of its descents, H26 moves from O13 to O16 and H29 moves from O16 to O5.", "unstable_mode_per_cm": "629i", "that_mode_mostly_changes": ["O16–H29", "O5–H29"], "free_energy_at_25_C_kJ_per_mol": {"ωB97M-V": -16.2, "PBE0-D3(BJ)": -9.1, "r²SCAN-D4": -33.1, "LC-ωPBE-D3(BJ)": -19.0, "ωB97M-V in C-PCM": -5.1}, "energy_without_thermal_terms_by_ωB97M-V_kJ_per_mol": -103.4, "centre": "Si6", "centre's_charge": 2.0, "centre's_neighbours": [{"atoms": "Si6–O5", "group": "OH(Sn), which leaves", "length_ang": 1.686, "bond_order": 0.64, "charge": -0.93, "hydrogen_bonds_accepted": 0}, {"atoms": "Si6–F7", "group": "F", "length_ang": 1.723, "bond_order": 0.49, "charge": -0.6, "hydrogen_bonds_accepted": 1, "angle_from_the_leaving_atom": 90}, {"atoms": "Si6–F8", "group": "F", "length_ang": 1.626, "bond_order": 0.61, "charge": -0.59, "hydrogen_bonds_accepted": 0, "angle_from_the_leaving_atom": 124}, {"atoms": "Si6–F9", "group": "F", "length_ang": 1.62, "bond_order": 0.61, "charge": -0.59, "hydrogen_bonds_accepted": 0, "angle_from_the_leaving_atom": 117}, {"atoms": "Si6–O14", "group": "O(P)", "length_ang": 1.758, "bond_order": 0.55, "charge": -0.99, "hydrogen_bonds_accepted": 0, "angle_from_the_leaving_atom": 92}], "other_changing_bonds": [{"atoms": "O5–H29", "length_ang": 1.199, "bond_order": 0.42}, {"atoms": "O16–H29", "length_ang": 1.223, "bond_order": 0.4}]}, {"point": "intermediate 2", "what": "an adduct", "molecules": "SiSnH₁₀PO₁₀F₃ + H₂O", "free_energy_at_25_C_kJ_per_mol": {"ωB97M-V": -31.2, "PBE0-D3(BJ)": -19.2, "r²SCAN-D4": -38.8, "LC-ωPBE-D3(BJ)": -30.4, "ωB97M-V in C-PCM": -29.8}, "energy_without_thermal_terms_by_ωB97M-V_kJ_per_mol": -120.6, "centre": "Si6", "centre's_charge": 2.04, "centre's_neighbours": [{"atoms": "Si6–O5", "group": "OH(Sn), which leaves", "length_ang": 1.797, "bond_order": 0.5, "charge": -0.84, "hydrogen_bonds_accepted": 0}, {"atoms": "Si6–F7", "group": "F", "length_ang": 1.644, "bond_order": 0.57, "charge": -0.58, "hydrogen_bonds_accepted": 1, "angle_from_the_leaving_atom": 87}, {"atoms": "Si6–F8", "group": "F", "length_ang": 1.631, "bond_order": 0.6, "charge": -0.59, "hydrogen_bonds_accepted": 0, "angle_from_the_leaving_atom": 87}, {"atoms": "Si6–F9", "group": "F", "length_ang": 1.667, "bond_order": 0.56, "charge": -0.63, "hydrogen_bonds_accepted": 0, "angle_from_the_leaving_atom": 172}, {"atoms": "Si6–O12", "group": "O(P)", "length_ang": 1.653, "bond_order": 0.66, "charge": -0.98, "hydrogen_bonds_accepted": 0, "angle_from_the_leaving_atom": 95}]}, {"point": "saddle 3", "what": "Between the two ends of its descents, Si6–O16 forms.", "unstable_mode_per_cm": "48i", "that_mode_mostly_changes": ["Si6–O16"], "free_energy_at_25_C_kJ_per_mol": {"ωB97M-V": -21.1, "PBE0-D3(BJ)": -6.4, "r²SCAN-D4": -28.2, "LC-ωPBE-D3(BJ)": -19.5, "ωB97M-V in C-PCM": -18.0}, "energy_without_thermal_terms_by_ωB97M-V_kJ_per_mol": -110.0, "centre": "Si6", "centre's_charge": 2.02, "centre's_neighbours": [{"atoms": "Si6–O5", "group": "OH(Sn), which leaves", "length_ang": 1.781, "bond_order": 0.51, "charge": -0.83, "hydrogen_bonds_accepted": 0}, {"atoms": "Si6–F7", "group": "F", "length_ang": 1.65, "bond_order": 0.58, "charge": -0.61, "hydrogen_bonds_accepted": 0, "angle_from_the_leaving_atom": 86}, {"atoms": "Si6–F8", "group": "F", "length_ang": 1.643, "bond_order": 0.57, "charge": -0.6, "hydrogen_bonds_accepted": 0, "angle_from_the_leaving_atom": 87}, {"atoms": "Si6–F9", "group": "F", "length_ang": 1.657, "bond_order": 0.58, "charge": -0.61, "hydrogen_bonds_accepted": 0, "angle_from_the_leaving_atom": 162}, {"atoms": "Si6–O14", "group": "O(P)", "length_ang": 1.662, "bond_order": 0.64, "charge": -0.98, "hydrogen_bonds_accepted": 0, "angle_from_the_leaving_atom": 99}, {"atoms": "Si6–O16", "group": "OH₂", "length_ang": 3.134, "bond_order": 0.04, "charge": -0.72, "hydrogen_bonds_accepted": 1, "angle_from_the_leaving_atom": 71}]}, {"point": "intermediate 3", "what": "an adduct", "molecules": "SiSnH₁₂PO₁₁F₃", "free_energy_at_25_C_kJ_per_mol": {"ωB97M-V": -45.7, "PBE0-D3(BJ)": -28.3, "r²SCAN-D4": -51.8, "LC-ωPBE-D3(BJ)": -45.5, "ωB97M-V in C-PCM": -49.8}, "energy_without_thermal_terms_by_ωB97M-V_kJ_per_mol": -136.8, "centre": "Si6", "centre's_charge": 1.96, "centre's_neighbours": [{"atoms": "Si6–O5", "group": "OH(Sn), which leaves", "length_ang": 1.819, "bond_order": 0.47, "charge": -0.84, "hydrogen_bonds_accepted": 0}, {"atoms": "Si6–F7", "group": "F", "length_ang": 1.707, "bond_order": 0.49, "charge": -0.6, "hydrogen_bonds_accepted": 1, "angle_from_the_leaving_atom": 89}, {"atoms": "Si6–F8", "group": "F", "length_ang": 1.663, "bond_order": 0.54, "charge": -0.63, "hydrogen_bonds_accepted": 0, "angle_from_the_leaving_atom": 177}, {"atoms": "Si6–F9", "group": "F", "length_ang": 1.67, "bond_order": 0.54, "charge": -0.63, "hydrogen_bonds_accepted": 0, "angle_from_the_leaving_atom": 89}, {"atoms": "Si6–O14", "group": "O(P)", "length_ang": 1.792, "bond_order": 0.49, "charge": -0.97, "hydrogen_bonds_accepted": 0, "angle_from_the_leaving_atom": 90}, {"atoms": "Si6–O16", "group": "OH₂", "length_ang": 1.843, "bond_order": 0.44, "charge": -0.71, "hydrogen_bonds_accepted": 0, "angle_from_the_leaving_atom": 89}]}, {"point": "saddle 4", "what": "Between the two ends of its descents, H29 moves from O16 to O3.", "unstable_mode_per_cm": "402i", "that_mode_mostly_changes": ["O16–H29", "O3–H29"], "free_energy_at_25_C_kJ_per_mol": {"ωB97M-V": -43.1, "PBE0-D3(BJ)": -28.4, "r²SCAN-D4": -52.2, "LC-ωPBE-D3(BJ)": -45.5, "ωB97M-V in C-PCM": -41.9}, "energy_without_thermal_terms_by_ωB97M-V_kJ_per_mol": -131.1, "note": "By ωB97M-V, with the thermal terms, it lies under a neighbouring minimum, and so is no barrier from that side.", "centre": "Si6", "centre's_charge": 1.95, "centre's_neighbours": [{"atoms": "Si6–O5", "group": "OH(Sn), which leaves", "length_ang": 1.855, "bond_order": 0.44, "charge": -0.83, "hydrogen_bonds_accepted": 0}, {"atoms": "Si6–F7", "group": "F", "length_ang": 1.715, "bond_order": 0.48, "charge": -0.6, "hydrogen_bonds_accepted": 1, "angle_from_the_leaving_atom": 88}, {"atoms": "Si6–F8", "group": "F", "length_ang": 1.668, "bond_order": 0.54, "charge": -0.63, "hydrogen_bonds_accepted": 0, "angle_from_the_leaving_atom": 179}, {"atoms": "Si6–F9", "group": "F", "length_ang": 1.681, "bond_order": 0.53, "charge": -0.63, "hydrogen_bonds_accepted": 0, "angle_from_the_leaving_atom": 87}, {"atoms": "Si6–O14", "group": "O(P)", "length_ang": 1.796, "bond_order": 0.49, "charge": -0.97, "hydrogen_bonds_accepted": 0, "angle_from_the_leaving_atom": 89}, {"atoms": "Si6–O16", "group": "OH", "length_ang": 1.785, "bond_order": 0.5, "charge": -0.79, "hydrogen_bonds_accepted": 1, "angle_from_the_leaving_atom": 89}], "other_changing_bonds": [{"atoms": "O3–H29", "length_ang": 1.181, "bond_order": 0.44}, {"atoms": "O16–H29", "length_ang": 1.22, "bond_order": 0.4}]}, {"point": "intermediate 4", "what": "an adduct", "molecules": "SiSnH₁₂PO₁₁F₃", "free_energy_at_25_C_kJ_per_mol": {"ωB97M-V": -40.7, "PBE0-D3(BJ)": -25.1, "r²SCAN-D4": -47.4, "LC-ωPBE-D3(BJ)": -41.2, "ωB97M-V in C-PCM": -40.6}, "energy_without_thermal_terms_by_ωB97M-V_kJ_per_mol": -137.9, "centre": "Si6", "centre's_charge": 1.94, "centre's_neighbours": [{"atoms": "Si6–O5", "group": "OH(Sn), which leaves", "length_ang": 1.845, "bond_order": 0.44, "charge": -0.83, "hydrogen_bonds_accepted": 0}, {"atoms": "Si6–F7", "group": "F", "length_ang": 1.726, "bond_order": 0.48, "charge": -0.6, "hydrogen_bonds_accepted": 1, "angle_from_the_leaving_atom": 89}, {"atoms": "Si6–F8", "group": "F", "length_ang": 1.67, "bond_order": 0.54, "charge": -0.63, "hydrogen_bonds_accepted": 0, "angle_from_the_leaving_atom": 179}, {"atoms": "Si6–F9", "group": "F", "length_ang": 1.678, "bond_order": 0.53, "charge": -0.63, "hydrogen_bonds_accepted": 0, "angle_from_the_leaving_atom": 88}, {"atoms": "Si6–O14", "group": "O(P)", "length_ang": 1.806, "bond_order": 0.48, "charge": -0.98, "hydrogen_bonds_accepted": 0, "angle_from_the_leaving_atom": 87}, {"atoms": "Si6–O16", "group": "OH", "length_ang": 1.779, "bond_order": 0.52, "charge": -0.82, "hydrogen_bonds_accepted": 2, "angle_from_the_leaving_atom": 88}]}, {"point": "saddle 5", "what": "Between the two ends of its descents, Si6–O5 breaks.", "unstable_mode_per_cm": "49i", "that_mode_mostly_changes": ["O5–Si6"], "free_energy_at_25_C_kJ_per_mol": {"ωB97M-V": -17.3, "PBE0-D3(BJ)": -0.2, "r²SCAN-D4": -23.3, "LC-ωPBE-D3(BJ)": -15.5, "ωB97M-V in C-PCM": -1.7}, "energy_without_thermal_terms_by_ωB97M-V_kJ_per_mol": -107.0, "centre": "Si6", "centre's_charge": 1.98, "centre's_neighbours": [{"atoms": "Si6–O5", "group": "OH(Sn), which leaves", "length_ang": 2.388, "bond_order": 0.17, "charge": -0.83, "hydrogen_bonds_accepted": 1}, {"atoms": "Si6–F7", "group": "F", "length_ang": 1.67, "bond_order": 0.54, "charge": -0.63, "hydrogen_bonds_accepted": 0, "angle_from_the_leaving_atom": 82}, {"atoms": "Si6–F8", "group": "F", "length_ang": 1.668, "bond_order": 0.55, "charge": -0.62, "hydrogen_bonds_accepted": 0, "angle_from_the_leaving_atom": 77}, {"atoms": "Si6–F9", "group": "F", "length_ang": 1.642, "bond_order": 0.57, "charge": -0.62, "hydrogen_bonds_accepted": 0, "angle_from_the_leaving_atom": 175}, {"atoms": "Si6–O12", "group": "O(P)", "length_ang": 1.754, "bond_order": 0.54, "charge": -0.99, "hydrogen_bonds_accepted": 0, "angle_from_the_leaving_atom": 86}, {"atoms": "Si6–O16", "group": "OH", "length_ang": 1.724, "bond_order": 0.59, "charge": -0.85, "hydrogen_bonds_accepted": 1, "angle_from_the_leaving_atom": 85}], "other_imaginary_modes_counted_as_real_per_cm": ["68i"]}, {"point": "the products' complex", "molecules": "SiH₃PO₅F₃⁻ + SnH₉O₆⁺", "free_energy_at_25_C_kJ_per_mol": {"ωB97M-V": -38.5, "PBE0-D3(BJ)": -27.1, "r²SCAN-D4": -46.8, "LC-ωPBE-D3(BJ)": -38.2, "ωB97M-V in C-PCM": -28.5}, "energy_without_thermal_terms_by_ωB97M-V_kJ_per_mol": -121.6, "centre": "Si6", "centre's_charge": 2.02, "centre's_neighbours": [{"atoms": "Si6–O5", "group": "OH(Sn), which leaves", "length_ang": 3.756, "bond_order": 0, "charge": -0.87, "hydrogen_bonds_accepted": 1}, {"atoms": "Si6–F7", "group": "F", "length_ang": 1.709, "bond_order": 0.49, "charge": -0.62, "hydrogen_bonds_accepted": 1}, {"atoms": "Si6–F8", "group": "F", "length_ang": 1.631, "bond_order": 0.61, "charge": -0.59, "hydrogen_bonds_accepted": 0}, {"atoms": "Si6–F9", "group": "F", "length_ang": 1.689, "bond_order": 0.53, "charge": -0.64, "hydrogen_bonds_accepted": 0}, {"atoms": "Si6–O13", "group": "O(P)", "length_ang": 1.676, "bond_order": 0.62, "charge": -0.98, "hydrogen_bonds_accepted": 0}, {"atoms": "Si6–O16", "group": "OH", "length_ang": 1.677, "bond_order": 0.67, "charge": -0.85, "hydrogen_bonds_accepted": 1}], "imaginary_modes_counted_as_real_per_cm": ["7i"]}], "barrier": {"at_25_C_kJ_per_mol": {"ωB97M-V": 35.1, "PBE0-D3(BJ)": 45.7, "r²SCAN-D4": 38.3, "LC-ωPBE-D3(BJ)": 35.7, "ωB97M-V in C-PCM": 51.0}, "range_over_the_methods_kJ_per_mol": 15.9, "that_range_as_percent_of_ωB97M-V's_barrier": 45, "by_ωB97M-V_it_runs": "from the reactants' complex to saddle 2", "its_parts_by_ωB97M-V_kJ_per_mol": {"energy_in_a_vacuum": -83.7, "the_continuum": 116.9, "zero_point_energy": -5.0, "thermal_enthalpy": -4.9, "minus_T_times_entropy": 11.8}, "the_same_rise_by_the_structures'_B3LYP-D4_kJ_per_mol": 39.8}, "rates": [{"celsius": 25, "barrier_by_ωB97M-V_kJ_per_mol": 35.1, "log10_of_the_rate_per_second_with_1_mol_per_L_of_etchant": {"ωB97M-V": 6.6, "PBE0-D3(BJ)": 4.8, "r²SCAN-D4": 6.1, "LC-ωPBE-D3(BJ)": 6.5, "ωB97M-V in C-PCM": 3.9}}, {"celsius": 80, "barrier_by_ωB97M-V_kJ_per_mol": 36.6, "log10_of_the_rate_per_second_with_1_mol_per_L_of_etchant": {"ωB97M-V": 7.5, "PBE0-D3(BJ)": 6.0, "r²SCAN-D4": 7.1, "LC-ωPBE-D3(BJ)": 7.6, "ωB97M-V in C-PCM": 5.2}}, {"celsius": 160, "barrier_by_ωB97M-V_kJ_per_mol": 38.6, "log10_of_the_rate_per_second_with_1_mol_per_L_of_etchant": {"ωB97M-V": 8.3, "PBE0-D3(BJ)": 7.2, "r²SCAN-D4": 8.1, "LC-ωPBE-D3(BJ)": 8.6, "ωB97M-V in C-PCM": 6.6}}], "another_path": {"mechanism": "associative: the centre takes a new group, and the bond breaks afterwards", "points": ["the reactants' complex", "saddle 1", "intermediate 1", "saddle 2", "intermediate 2", {"point": "saddle 6", "what": "Between the two ends of its descents, Si6–O5 breaks and H26 moves from O14 to O1.", "unstable_mode_per_cm": "146i", "that_mode_mostly_changes": ["O5–Si6"], "free_energy_at_25_C_kJ_per_mol": {"ωB97M-V": -1.5, "PBE0-D3(BJ)": 10.1, "r²SCAN-D4": -11.7, "LC-ωPBE-D3(BJ)": 2.1, "ωB97M-V in C-PCM": 10.8}, "energy_without_thermal_terms_by_ωB97M-V_kJ_per_mol": -83.9, "centre": "Si6", "centre's_charge": 2.08, "centre's_neighbours": [{"atoms": "Si6–O5", "group": "OH(Sn), which leaves", "length_ang": 2.314, "bond_order": 0.21, "charge": -0.84, "hydrogen_bonds_accepted": 1}, {"atoms": "Si6–F7", "group": "F", "length_ang": 1.594, "bond_order": 0.64, "charge": -0.56, "hydrogen_bonds_accepted": 0, "angle_from_the_leaving_atom": 79}, {"atoms": "Si6–F8", "group": "F", "length_ang": 1.596, "bond_order": 0.64, "charge": -0.57, "hydrogen_bonds_accepted": 0, "angle_from_the_leaving_atom": 78}, {"atoms": "Si6–F9", "group": "F", "length_ang": 1.621, "bond_order": 0.61, "charge": -0.6, "hydrogen_bonds_accepted": 0, "angle_from_the_leaving_atom": 173}, {"atoms": "Si6–O12", "group": "O(P)", "length_ang": 1.605, "bond_order": 0.75, "charge": -0.99, "hydrogen_bonds_accepted": 0, "angle_from_the_leaving_atom": 85}], "other_changing_bonds": [{"atoms": "O1–H26", "length_ang": 1.057, "bond_order": 0.59}, {"atoms": "O14–H26", "length_ang": 1.428, "bond_order": 0.24}]}, "the products' complex"], "barrier_at_25_C_kJ_per_mol": {"ωB97M-V": 49.8, "PBE0-D3(BJ)": 56.0, "r²SCAN-D4": 50.0, "LC-ωPBE-D3(BJ)": 51.9, "ωB97M-V in C-PCM": 63.5}}, "net_reaction": {"about": "That bond's reaction with the neutral reagent, between separate molecules in the continuum with no explicit water, each at 1 mol/L but for water, which is pure. Against eight measured equilibria, ωB97M-V's net reactions are 28 kJ/mol (109%) too favourable for the four in which HF replaces a borate's OH, and 6 (47%) off on average for the rest.", "smiles": "O=P(O)(O)O + [OH][Sn]([OH])([OH])[O][Si](F)(F)F >> O=P(O)(O)O[Si](F)(F)F + [OH][Sn]([OH])([OH])[OH]", "free_energy_at_25_C_kJ_per_mol": {"ωB97M-V": 25.7, "PBE0-D3(BJ)": 24.7, "r²SCAN-D4": 23.7, "LC-ωPBE-D3(BJ)": 26.6, "CCSD(T)": 24.1, "ωB97M-V in C-PCM": 25.1}, "energy_without_thermal_terms_by_ωB97M-V_kJ_per_mol": 31.6}, "other_saddles_or_held_points": {"about": "These are the structures' own B3LYP-D4 energies, with no thermal terms, above the reactants' complex. None is on the paths above.", "list": [{"between": ["the products' complex", "intermediate 3"], "is_a_saddle": true, "energy_kJ_per_mol": 57.6, "changing_bonds_ang": ["O–H 1.03", "O–Si 2.39", "O–H 1.51"]}]}, "starts_in_the_search": 10064, "series": ["SiF₃ bound to a metal through O, in which what changes is the group that leaves", "SiF₃–OSn(OH)₃ with each etchant"], "structures_ang": {"the separate cluster": ["O 2.213 0.956 -1.183", "Sn 0.502 0.003 -1.011", "O 0.722 -1.949 -1.141", "O -1.029 0.568 -2.116", "O 0.092 0.441 0.887", "Si -0.738 0.092 2.177", "F -1.473 1.366 2.779", "F 0.172 -0.476 3.351", "F -1.869 -0.999 1.928", "H 2.603 0.844 -2.068", "H -0.103 -2.384 -1.420", "H -1.092 1.538 -2.183"], "the reactants' complex": ["O -0.354 -0.282 -1.901", "Sn 0.245 0.024 0.021", "O -1.001 -1.396 0.754", "O 1.802 -1.268 0.104", "O 1.410 1.642 -0.443", "Si 1.207 3.192 -0.597", "F 0.632 3.918 0.701", "F 2.589 3.923 -0.906", "F 0.236 3.619 -1.788", "O -0.349 -2.720 -2.713", "P 0.021 -3.830 -1.658", "O -0.970 -3.679 -0.442", "O 1.471 -3.516 -1.124", "O -0.052 -5.182 -2.251", "O 0.641 0.574 2.130", "O -1.449 2.125 2.773", "O -1.384 1.527 0.182", "H 0.107 0.297 -2.529", "H -1.917 -1.081 0.814", "H 2.636 -0.856 -0.175", "H -0.335 -1.744 -2.393", "H -0.987 -2.768 0.027", "H -1.612 1.815 1.110", "H -2.211 1.284 -0.269", "H -0.047 1.167 2.543", "H 1.606 -2.620 -0.648", "H -2.125 1.780 3.379", "H 1.502 1.002 2.274", "H -1.312 3.052 3.028"], "saddle 1": ["O -0.529 1.286 -1.647", "Sn -0.122 -0.736 -1.094", "O 0.769 -2.609 -0.368", "O 1.970 -0.215 -1.615", "O 0.207 -0.081 0.770", "Si 0.922 0.808 1.852", "F 0.690 0.452 3.392", "F 1.098 2.376 1.603", "F 2.505 0.394 1.777", "O -1.974 2.494 -0.024", "P -2.403 1.851 1.278", "O -3.556 2.808 1.855", "O -1.340 1.637 2.316", "O -3.205 0.508 0.988", "O -1.986 -1.249 -0.514", "O 3.250 -1.765 0.139", "O -0.333 -1.451 -2.949", "H -0.887 1.395 -2.545", "H 1.724 -2.504 -0.095", "H 2.184 0.734 -1.570", "H -1.157 1.811 -0.975", "H -3.809 2.612 2.772", "H 0.489 -1.362 -3.457", "H -2.727 -0.172 0.407", "H -2.537 -1.537 -1.259", "H 2.643 -0.698 -1.059", "H 0.735 -3.345 -1.004", "H 3.284 -1.204 0.935", "H 4.095 -2.238 0.089"], "intermediate 1": ["O -0.689 1.271 -1.865", "Sn -0.069 -0.738 -1.275", "O 0.864 -2.550 -0.573", "O 2.028 -0.007 -1.566", "O 0.119 -0.033 0.564", "Si 0.749 1.061 1.565", "F 1.176 0.676 3.083", "F 1.044 2.601 1.125", "F 2.390 0.674 1.056", "O -2.095 2.284 0.048", "P -2.190 1.582 1.364", "O -3.230 2.363 2.271", "O -0.873 1.541 2.174", "O -2.795 0.136 1.244", "O -1.942 -1.308 -0.749", "O 2.811 -2.076 1.048", "O -0.100 -1.348 -3.172", "H -1.148 1.323 -2.721", "H 1.641 -2.408 0.081", "H 2.142 0.706 -2.219", "H -1.282 1.714 -1.164", "H -3.306 2.051 3.190", "H 0.782 -1.299 -3.576", "H -2.480 -0.426 0.449", "H -2.550 -1.410 -1.499", "H 2.384 0.329 -0.710", "H 1.176 -3.146 -1.276", "H 2.672 -2.457 1.930", "H 2.769 -1.105 1.175"], "saddle 2": ["O 0.261 -0.719 -3.076", "Sn -0.902 -0.104 -1.573", "O -2.020 0.567 0.125", "O -2.403 0.620 -2.669", "O 0.388 -0.869 -0.105", "Si 0.213 -1.550 1.427", "F -0.575 -2.913 0.727", "F -1.098 -1.358 2.369", "F 1.400 -2.520 1.954", "O 1.423 2.016 3.328", "P 0.767 1.366 2.026", "O -0.711 1.680 1.958", "O 1.572 1.905 0.856", "O 0.999 -0.177 2.193", "O 0.139 1.797 -1.345", "O 2.616 -0.035 -0.530", "O -1.907 -2.042 -1.363", "H 1.123 -1.030 -2.755", "H -2.821 1.073 -0.098", "H -2.281 0.399 -3.606", "H 0.990 1.768 4.164", "H -1.508 1.079 0.883", "H -1.537 -2.561 -0.603", "H -2.874 -2.011 -1.251", "H 0.701 1.901 -0.503", "H 2.506 0.791 0.030", "H 3.315 -0.574 -0.122", "H 0.711 2.026 -2.098", "H 1.512 -0.525 -0.341"], "intermediate 2": ["O 0.556 -0.846 2.065", "Sn -0.837 0.331 1.168", "O -1.894 0.962 2.746", "O 0.456 1.860 0.827", "O -0.277 -0.323 -0.783", "Si 0.526 -1.751 -1.520", "F -0.352 -2.676 -0.482", "F 0.009 -1.190 -2.962", "F 1.069 -3.145 -2.256", "O 2.462 1.135 -0.579", "P 3.029 -0.306 -0.344", "O 2.052 -1.324 -1.050", "O 4.404 -0.441 -0.866", "O 2.936 -0.637 1.185", "O -2.393 1.362 0.010", "O -1.058 1.812 -2.236", "O -2.223 -1.384 0.982", "H 0.270 -1.763 2.210", "H -1.501 0.633 3.571", "H 0.689 2.345 1.636", "H 1.667 1.436 0.004", "H -0.423 0.411 -1.434", "H -1.796 -2.132 0.514", "H -2.556 -1.728 1.830", "H -2.056 1.707 -0.864", "H 1.983 -0.739 1.565", "H -0.481 2.590 -2.307", "H -2.806 2.107 0.480", "H -1.458 1.693 -3.112"], "saddle 3": ["O -1.485 -0.346 -1.247", "Sn 0.486 0.096 -1.314", "O 0.826 -1.894 -1.563", "O 0.137 0.517 -3.461", "O 0.734 -0.086 0.806", "Si -0.295 -0.060 2.259", "F 1.120 -0.032 3.107", "F -1.386 0.770 1.354", "F -1.076 0.459 3.624", "O 0.260 -3.204 0.574", "P -1.087 -2.864 1.302", "O -1.605 -4.011 2.074", "O -2.114 -2.374 0.220", "O -0.808 -1.641 2.259", "O 0.058 2.206 -0.922", "O 0.566 2.871 1.559", "O 2.403 0.588 -1.583", "H -2.000 0.378 -0.854", "H 1.738 -2.082 -1.838", "H -0.776 0.748 -3.710", "H 0.499 -2.682 -0.281", "H 0.241 2.498 0.034", "H 0.720 1.180 -3.873", "H -0.075 3.507 1.916", "H 2.527 1.551 -1.589", "H 1.429 3.303 1.662", "H 1.656 -0.320 1.007", "H -0.841 2.506 -1.145", "H -1.853 -1.582 -0.376"], "intermediate 3": ["O 1.055 1.070 -2.580", "Sn 1.723 0.257 -0.873", "O 1.957 -0.583 0.980", "O 1.260 2.053 0.259", "O -0.346 -0.269 -0.645", "Si -1.403 -1.549 0.099", "F -0.459 -2.733 -0.689", "F -2.335 -2.708 0.843", "F -2.440 -1.399 -1.202", "O -3.215 1.638 2.310", "P -2.115 1.219 1.247", "O -0.808 1.718 1.754", "O -2.530 1.862 -0.146", "O -2.276 -0.285 1.020", "O 1.779 -1.774 -1.783", "O -0.201 -1.666 1.492", "O 3.663 0.613 -1.242", "H 1.789 1.421 -3.108", "H 2.705 -1.201 1.017", "H 0.435 1.946 0.852", "H -4.123 1.348 2.110", "H 2.578 -2.298 -1.599", "H 4.216 0.406 -0.471", "H -0.541 -1.356 2.347", "H 1.006 -2.302 -1.459", "H 1.105 2.837 -0.295", "H -0.818 0.143 -1.388", "H -2.417 2.827 -0.198", "H 0.755 -1.234 1.347"], "saddle 4": ["O 0.467 1.776 -2.411", "Sn 1.371 0.399 -1.274", "O 1.968 -1.033 0.129", "O 1.638 1.753 0.389", "O -0.587 0.026 -0.530", "Si -1.555 -1.366 0.221", "F -1.130 -2.323 -1.139", "F -2.452 -2.600 0.896", "F -2.889 -0.740 -0.588", "O -2.065 1.217 3.600", "P -1.401 1.012 2.181", "O 0.073 1.167 2.328", "O -2.062 2.185 1.331", "O -1.901 -0.334 1.649", "O 0.803 -1.265 -2.624", "O -0.063 -1.949 1.010", "O 3.192 0.589 -2.082", "H 1.068 2.112 -3.095", "H 2.543 -1.722 -0.245", "H 1.014 1.554 1.177", "H -3.017 1.023 3.656", "H 1.516 -1.878 -2.875", "H 3.861 0.106 -1.571", "H -0.072 -1.875 1.976", "H 0.086 -1.806 -2.202", "H 1.514 2.691 0.158", "H -1.192 0.547 -1.084", "H -1.738 2.270 0.417", "H 1.011 -1.539 0.600"], "intermediate 4": ["O 0.347 1.429 -2.934", "Sn 1.260 0.472 -1.433", "O 1.933 -0.589 0.300", "O 1.212 2.133 -0.054", "O -0.653 0.044 -0.685", "Si -1.625 -1.249 0.203", "F -1.053 -2.405 -0.944", "F -2.503 -2.411 1.022", "F -2.918 -0.872 -0.798", "O -2.470 1.680 3.230", "P -1.437 1.106 2.177", "O -0.341 0.336 3.021", "O -0.876 2.278 1.444", "O -2.168 0.050 1.334", "O 0.975 -1.500 -2.365", "O -0.192 -1.553 1.213", "O 3.195 0.608 -1.905", "H 0.982 1.935 -3.467", "H 2.624 -1.250 0.122", "H -0.112 -0.510 2.537", "H -2.926 1.013 3.774", "H 1.746 -2.095 -2.354", "H 3.310 0.964 -2.801", "H -0.125 -2.476 1.499", "H 0.224 -1.984 -1.926", "H 1.352 3.009 -0.455", "H -1.266 0.714 -1.030", "H 0.374 2.196 0.534", "H 1.130 -1.073 0.740"], "saddle 5": ["O -1.058 -0.997 1.786", "Sn -1.194 0.814 0.653", "O -2.504 1.663 1.890", "O 0.569 1.581 1.279", "O -0.266 -0.126 -0.891", "Si 0.858 -2.232 -0.953", "F -0.694 -2.811 -0.740", "F 0.507 -1.946 -2.559", "F 1.592 -3.688 -1.145", "O 1.932 1.116 -1.723", "P 2.903 0.124 -0.951", "O 2.333 -1.303 -1.149", "O 4.298 0.262 -1.421", "O 2.772 0.471 0.583", "O -1.540 2.447 -0.803", "O 0.953 -2.062 0.760", "O -3.045 -0.045 -0.232", "H -0.214 -1.520 1.459", "H -2.073 2.339 2.439", "H 0.552 1.873 2.205", "H -0.850 -0.226 -1.662", "H 0.988 0.852 -1.540", "H -2.983 -0.978 -0.508", "H -3.841 0.026 0.326", "H -0.788 2.660 -1.385", "H 1.889 0.897 0.881", "H -1.849 3.291 -0.425", "H -0.995 -0.878 2.749", "H 1.747 -1.604 1.078"], "the products' complex": ["O -1.163 1.119 1.417", "Sn 0.825 0.263 1.461", "O 0.855 0.112 3.448", "O 0.240 -1.620 0.987", "O 1.157 0.836 -0.430", "Si -2.149 0.354 -2.146", "F -1.173 1.679 -1.686", "F -2.940 1.333 -3.183", "F -3.170 -0.923 -2.568", "O 1.509 -1.071 -2.133", "P 0.113 -1.667 -2.549", "O -0.472 -2.431 -1.311", "O -0.805 -0.416 -2.787", "O 0.219 -2.534 -3.742", "O 2.950 -0.338 1.386", "O -2.572 0.199 -0.532", "O 1.582 2.305 1.962", "H -1.762 0.761 0.674", "H 0.545 -0.766 3.724", "H -0.233 -2.069 1.707", "H 1.440 -0.321 -1.443", "H -1.654 1.052 2.254", "H -3.161 -0.542 -0.322", "H 0.373 1.276 -0.823", "H 3.499 0.091 0.705", "H -0.204 -2.082 -0.378", "H 1.434 2.981 1.278", "H 3.440 -0.266 2.226", "H 1.277 2.688 2.804"], "saddle 6": ["O 0.166 -0.667 2.033", "Sn -0.744 0.844 0.840", "O -1.859 1.569 2.334", "O 0.894 2.033 0.954", "O -0.076 0.068 -0.932", "Si 1.051 -1.874 -1.493", "F -0.013 -2.431 -0.446", "F 0.472 -1.416 -2.907", "F 1.674 -3.299 -1.951", "O 3.137 0.979 0.196", "P 3.245 -0.597 0.269", "O 2.360 -1.085 -1.004", "O 4.653 -1.003 0.030", "O 2.551 -1.127 1.505", "O -1.877 2.256 -0.472", "O -2.621 -0.677 -2.015", "O -2.398 -0.532 0.556", "H -0.307 -1.516 2.063", "H -1.309 2.050 2.974", "H 0.959 2.511 1.797", "H 2.259 1.381 0.512", "H 0.355 0.776 -1.439", "H -3.209 -0.296 1.038", "H -2.636 -0.666 -0.423", "H -1.476 2.464 -1.336", "H 1.180 -0.869 1.814", "H -2.103 3.108 -0.058", "H -2.652 -1.569 -2.396", "H -1.678 -0.415 -2.042"]}, "run_times": ["search by a learned potential (OrbMol-v2) plus a model of solvation (29 atoms): 921 s on 32 vCPUs (AMD EPYC).", "convergence of saddles, with the descents to their ends, by B3LYP-D4 in C-PCM water, in PySCF, 10 runs (29 atoms): 646 to 3,534 s each on 16 vCPUs (AMD EPYC, Intel Xeon).", "relaxation of the lowest candidates by B3LYP-D4 in C-PCM water, in PySCF, 9 runs (29 atoms): 629 to 1,169 s each on 16 vCPUs (AMD EPYC, Intel Xeon).", "search by a learned potential (OrbMol-v2) plus a model of solvation, 6 runs (11 to 29 atoms): 78 to 3,473 s each on 16 vCPUs (AMD EPYC, Intel Xeon).", "vibrations by B3LYP-D4 in C-PCM water, in PySCF, 12 runs (29 atoms): 815 to 1,960 s each on 32 vCPUs (AMD EPYC, Intel Xeon).", "def2-TZVPD single points in PySCF, in four functionals in SMD water, and in ωB97M-V also in C-PCM and a vacuum, 19 runs (29 atoms): 995 to 1,935 s each on 8 vCPUs (AMD EPYC, Intel Xeon).", "relaxation of the lowest candidates by B3LYP-D4 in C-PCM water, in PySCF (12 atoms): 458 s on 8 vCPUs (AMD EPYC).", "vibrations by B3LYP-D4 in C-PCM water, in PySCF, 4 runs (11 to 17 atoms): 85 to 213 s each on 16 vCPUs (AMD EPYC).", "relaxation of the lowest candidates by B3LYP-D4 in C-PCM water, in PySCF, 5 runs (8 to 17 atoms): 66 to 437 s each on 4 vCPUs (AMD EPYC, Intel Xeon).", "def2-TZVPD single points in PySCF, in four functionals in SMD water, and in ωB97M-V also in C-PCM and a vacuum, 6 runs (8 to 17 atoms): 89 to 293 s each on 4 vCPUs (AMD EPYC, Intel Xeon).", "search by a learned potential (OrbMol-v2) plus a model of solvation, 2 runs (8 to 9 atoms): 143 to 161 s each on 4 vCPUs (AMD EPYC).", "vibrations by B3LYP-D4 in C-PCM water, in PySCF, 2 runs (8 to 9 atoms): 79 to 149 s each on 4 vCPUs (AMD EPYC, Intel Xeon)."]}